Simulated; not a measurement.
{"film": "amorphous Sc₂O₃", "guest": "Ba", "method": "Plane-wave PAW DFT in our DFT code, at Γ, in fixed periodic cells with one added atom of the guest. Many starts were proposed by a learned potential, and r²SCAN found every structure here, with a cutoff of 330 eV, coarse grids and a held total spin. Energies are single points at those structures, with a free spin and the program's search for lower electronic states, in r²SCAN, r²SCAN+rVV10 and PBEsol at 570 eV, and in HSE06 and DD-PBE0 at 510 eV. (The cutoffs are smooth, and the program's warnings quote their upper ends, 10% higher.) Another method may prefer another site, spin or path than r²SCAN's. DD-PBE0 is PBE0 with 1/ε∞ of exact exchange, here 0.23. A full shell with a wide gap was tested for a magnetic state only in r²SCAN. There is no spin–orbit coupling, and no thermal or zero-point term. A cell's highest filled and lowest empty Kohn–Sham levels are given where they lie at the guest, shifted for its images, which can put them outside the gap.", "cells": "The film is modelled by 6 periodic cells, with no surface, which were chosen from 11 for a low energy and a wide gap. First the learned potential PET-MAD-S 1.6 quenched them from the melt at a median rate of about 300 K/ps, with springs to keep hot anions from pairing. r²SCAN, in an earlier build of our DFT code, then aged each by keeping whichever of over 100 local disturbances lowered it, and r²SCAN+rVV10 relaxed it to zero stress. This record uses 2 of them.", "check_against_measurements": "We found no measured energy of solution or charge level to check these against. Ten ions' bonds in silica, two silicate glasses and As₂Se₃ were a mean of 3.7% from those in X-ray absorption, and mostly too long, which missed our mark of 3%. The measured ions have compensating charges nearby, which these lack, and six are in a glass of another composition.", "known_errors": "Cells scatter by a median 0.14 eV, and in 10 trials another seed's first search moved the stablest energy by a mean of 0.15 eV (each about 6% of a typical one), and at worst by 0.65 eV. In cells four times as large, 9 energies at charge +1 moved by a mean of 0.02 eV (about 1%), 16 at +2 by 0.10 eV (2%), and 10 at higher charges by 0.25 eV (5%), and at worst by 0.53 eV. About a tenth of charged sites have a potential that is centred away from the guest, and can be further off. VASP's r²SCAN, at the same structures, differed from 21 energies of solution by a mean of 0.04 eV (1.5%). A search twice as hard found a site over 0.1 eV lower for 16 of 81 charges, and ended that much higher for 3. Real films have rarer and deeper sites, and other defects, than a few small cells do, and their density may differ.", "film_alone": {"atoms_in_a_cell": {"O": 63, "Sc": 42}, "density_g_per_cm3": 3.88, "r²SCAN_permittivity_at_Γ_as_a_median_of_three_cells": {"static": 20.17, "optical": 4.29}, "gap_at_Γ_eV": {"r²SCAN": 4.35, "r²SCAN+rVV10": 4.34, "PBEsol": 3.83, "HSE06": 5.58, "DD-PBE0": 6.14}}, "definitions": "An energy of solution is that of moving one atom from its own crystal (bcc Ba, relaxed in each semilocal method on a dense mesh), or from the vacuum, to the lowest site found in a cell. Any electrons go to or from the middle of that method's gap. A real contact sets another Fermi level, and each eV higher adds the charge × 1 eV, so a negative energy needn't mean that the metal dissolves. A charge is the whole cell's, and needn't be the guest's oxidation state. Its images are corrected by Kumagai and Oba's scheme. Charges from 0 to +2 were tried. A learned potential relaxed over 100 starts in a cell, in its voids and its bonds, and at each charge r²SCAN relaxed the lowest few and some others. In cell 2 r²SCAN also started from low sites found there for Ca. The guest replaces no atom, so a slow reaction with the film could end lower. A charge has values only if r²SCAN leaves no loose electron, hole or spin in the film in at least half of the cells, though the film's own bonds may take up or give a pair of electrons. A level under 0 or over the gap lies in a band. Two of the film's atoms count as bonded up to 0.33 Å over their covalent radii's sum, unless both are Si, Ge, B or P and they share two or more N, O or C neighbours. A bond is listed as broken or made only if their distance also changes by over 0.5 Å, and a metal's contacts with metals, Si or Ge aren't listed.", "stablest_charge_at_mid-gap": {"r²SCAN": "+2", "r²SCAN+rVV10": "+2", "PBEsol": "+2", "HSE06": "+2", "DD-PBE0": "+2"}, "references'_moments_μB": {"an_atom_of_its_crystal": {"r²SCAN": 0.0, "r²SCAN+rVV10": 0.1, "PBEsol": 0.0}}, "methods_agree_on": {"the_sign_from_its_crystal": true, "the_sign_from_the_free_atom": true}, "charges_with_no_value": {"0": "In r²SCAN an electron lies in the film, away from the guest, in most or all of the cells.", "+1": "In r²SCAN an electron lies in the film, away from the guest, in most or all of the cells."}, "run_times": ["the guest's starting places, by geometry alone, 2 runs: 6 s each on 4 vCPUs (AMD EPYC 9755).", "relaxations with a learned potential, and not DFT, 12 runs (106 atoms): 6 to 27 s each on one shared H100.", "relaxations at each charge, in r²SCAN at the searches' cutoff, in our DFT code, 2 runs (106 atoms): 33 to 46 s each on one H100.", "relaxations at each charge, in r²SCAN at the searches' cutoff, in our DFT code, 3 runs (106 atoms): 2 to 78 s each on 4 vCPUs (AMD EPYC 9755).", "single points in r²SCAN, then r²SCAN+rVV10, then PBEsol, with the search for lower states, in our DFT code, 4 runs (105 to 106 atoms): 90 to 180 s each on 8 vCPUs (AMD EPYC, AMD EPYC 9755).", "single points in HSE06, then DD-PBE0, with the search for lower states, in our DFT code, 2 runs (105 atoms): 17 to 23 s each on one H200.", "relaxations of the film with the guest taken out, in r²SCAN at the searches' cutoff, in our DFT code, 2 runs (105 atoms): 95 to 106 s each on 4 vCPUs (AMD EPYC 9755).", "single points in r²SCAN, with the search for lower states, in our DFT code, 2 runs (105 atoms): 76 to 117 s each on 8 vCPUs (AMD EPYC 9755).", "single points in HSE06, then DD-PBE0, with the search for lower states, in our DFT code, 2 runs (106 atoms): 15 to 16 s each on one H100.", "the free atom in r²SCAN, in our DFT code (1 atoms): 441 s on 8 vCPUs (AMD EPYC).", "the free atom in r²SCAN+rVV10, in our DFT code (1 atoms): 303 s on 8 vCPUs (AMD EPYC).", "the free atom in PBEsol, in our DFT code (1 atoms): 15 s on 8 vCPUs (AMD EPYC).", "the free atom in HSE06, in our DFT code (1 atoms): 33 s on 8 vCPUs (AMD EPYC).", "the free atom in DD-PBE0, in our DFT code (1 atoms): 52 s on 8 vCPUs (AMD EPYC).", "the guest's own crystal, relaxed in r²SCAN, in our DFT code (1 atoms): 53 s on 8 vCPUs (AMD EPYC).", "the guest's own crystal, relaxed in r²SCAN+rVV10, in our DFT code (1 atoms): 241 s on 8 vCPUs (AMD EPYC).", "the guest's own crystal, relaxed in PBEsol, in our DFT code (1 atoms): 17 s on 8 vCPUs (AMD EPYC)."]}